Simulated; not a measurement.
{"material": "amorphous Si₅₅B₄₅ oxynitride with 10% N", "nominal_atomic_percent": {"B": 16.73, "N": 6.28, "O": 56.55, "Si": 20.44}, "how_its_cells_were_made": "The learned potential PET-MAD-S 1.6 cooled 6 melts of about 99 atoms (starting temperature 4200 to 4500 K) at 110 to 120 K/ps, with its pressure corrected to DFT's, to 45% of their starting temperature, and then to 300 K in a few ps. VASP, in r²SCAN+rVV10 without spin, then relaxed each glass's atoms and volume at 0 K. Springs kept the hot anions from pairing. So fast a quench leaves more disorder than a real glass has, and the composition may really crystallise or unmix.", "cell": "Number 2 of 6. One cell's values scatter about the glass's.", "atoms_in_the_cell": {"B": 16, "N": 6, "O": 55, "Si": 20}, "structure": {"method": "A learned potential's quench, last relaxed in r²SCAN+rVV10 by our DFT code.", "cubic_cell_side_angstrom": 11.018, "positions_angstrom": {"B": [[2.1, 1.59, 8.41], [9.76, 3.43, 0.47], [6.65, 2.17, 3.97], [7.9, 2.14, 8.12], [0.67, 7.21, 10.62], [0.46, 4.43, 1.95], [3.38, 8.13, 9.26], [8.96, 8.78, 2.42], [2.65, 8.57, 5.17], [8.7, 9.21, 4.98], [7.18, 8.94, 8.98], [5.25, 8.94, 1.7], [3.39, 4.34, 9.93], [9.77, 3.0, 9.32], [0.25, 1.01, 5.16], [2.34, 5.69, 0.54]], "N": [[1.89, 1.18, 9.8], [3.62, 5.02, 0.16], [10.58, 2.73, 10.48], [6.09, 6.3, 0.69], [3.01, 0.58, 7.85], [6.93, 2.79, 9.03]], "O": [[1.56, 9.87, 1.59], [1.51, 5.11, 1.45], [5.94, 8.16, 2.6], [9.39, 4.32, 9.07], [6.1, 5.5, 9.21], [7.13, 7.86, 9.82], [7.26, 5.88, 3.05], [0.16, 8.44, 10.82], [8.54, 10.35, 5.7], [7.64, 1.31, 4.32], [4.56, 7.69, 9.79], [7.31, 6.37, 6.54], [10.25, 4.33, 1.35], [1.62, 2.66, 7.69], [4.28, 3.65, 9.15], [10.95, 6.25, 9.99], [6.84, 1.08, 0.15], [1.96, 6.9, 0.02], [2.37, 8.81, 3.85], [2.87, 9.38, 9.58], [5.81, 4.24, 7.03], [4.5, 0.29, 10.23], [0.66, 1.22, 3.87], [8.4, 3.2, 0.45], [1.1, 0.36, 6.01], [4.98, 4.65, 2.53], [4.78, 6.76, 7.01], [5.41, 5.55, 4.86], [1.19, 1.86, 1.37], [6.9, 3.51, 4.03], [9.44, 6.78, 7.95], [2.56, 7.29, 5.63], [3.9, 8.8, 1.64], [5.46, 1.69, 3.51], [3.01, 9.56, 6.04], [2.67, 7.4, 8.33], [10.03, 1.42, 5.57], [5.85, 3.54, 0.34], [2.94, 2.45, 3.23], [9.06, 8.07, 5.65], [7.68, 8.76, 7.73], [7.65, 1.61, 6.88], [2.8, 5.05, 6.98], [10.06, 9.42, 1.99], [8.47, 9.15, 3.64], [9.2, 2.01, 8.58], [0.64, 3.74, 3.12], [2.1, 4.45, 9.48], [8.36, 7.82, 1.64], [5.95, 9.76, 0.87], [3.64, 1.01, 5.3], [10.84, 0.04, 0.07], [0.34, 5.04, 7.64], [6.74, 10.17, 9.38], [3.59, 10.98, 2.89]], "Si": [[2.82, 9.61, 2.52], [5.79, 4.0, 8.62], [2.7, 0.12, 6.26], [3.93, 1.29, 3.74], [5.98, 10.82, 10.67], [3.12, 10.97, 9.45], [5.14, 4.86, 0.94], [3.17, 6.64, 6.98], [0.14, 9.68, 0.84], [1.36, 2.3, 2.91], [6.96, 7.05, 1.98], [7.05, 2.63, 10.76], [8.49, 0.95, 5.64], [1.73, 4.26, 7.91], [0.62, 1.46, 10.92], [8.38, 7.49, 6.99], [10.27, 5.63, 8.68], [6.14, 4.87, 3.62], [5.92, 6.84, 10.1], [5.86, 5.73, 6.39]]}}, "density": {"method": "The volume that VASP's r²SCAN+rVV10 gave after the learned potential's quench.", "known_error": "It was 4% from the measured density (root mean square) in 45 oxide glasses and dense films.", "g_per_cm3": 2.11}, "thermal_conductivity": {"method": "Calculated by the harmonic theory of Allen and Feldman, in r²SCAN+rVV10 without spin, by our plane-wave PAW DFT code. That relaxed the cell's atoms again at its volume, to 0.003 eV/Å, and found its force constants by perturbation theory, at 500 eV and Γ. They were interpolated to 4×4×4 wavevectors, with the long-ranged forces of the Born charges. A mode's diffusivity sums its couplings to the others by the heat flux, and we gave that sum's delta function a Gaussian's standard deviation of 1.8 meV, which is four spacings of the lower half of the modes. The modes have Bose–Einstein statistics, and the structure is frozen at every temperature. Anharmonicity, the long free paths of sound waves, any electrons' heat and a film's interfaces are left out.", "known_error": "It usually reads low, and it failed its check on films. For about 55 bulk oxide glasses at room temperature, it gave a median 0.8 of the measured value, and 0.65 to 1.1 for eight in ten. About a quarter of those were measured as diffusivities, which we multiplied by our own heat capacities. For 19 oxide and nitride films the median was 0.8 too, but that range was 0.5 to 1.6, and it predicted the changes between one laboratory's films no better than assuming none. In–Zn and In–Ga–Zn oxides read 0.45 to 0.75, and no oxide of Hf or Zr could be checked. Other temperatures are nearly unchecked, and the cold values can be much lower still, as Si₃N₄'s was at 100 K.", "at_300_k_w_per_m_k": 0.78, "along_x_y_and_z_at_300_k_w_per_m_k": [0.767, 0.798, 0.775], "by_temperature_w_per_m_k": {"100 K": 0.374, "150 K": 0.523, "200 K": 0.632, "250 K": 0.715, "300 K": 0.78, "400 K": 0.875, "500 K": 0.939, "600 K": 0.984}}, "dielectric_response": {"method": "Perturbation theory in r²SCAN+rVV10 by our DFT code, on a shifted 2×2×2 mesh, with the ions' part from the harmonic modes at Γ. One soft mode can dominate that part in a cell.", "known_error": "These weren't themselves checked against measurements. In 356 oxide cells both constants were a median 2% above those of a method in VASP, whose static constant erred by about 25% against measured oxides. That one was 1.6 to 1.8 times too high for five of nine films with much La or Zr, and only 0.4 to 0.6 of the four highest measured constants, those of Nb₂O₅, SrTa₂O₆, LaLuO₃ and a bismuth borate.", "electronic_dielectric_constant": 2.24, "static_dielectric_constant": 3.84, "mean_born_charges_e": {"B": 2.23, "N": -1.89, "O": -1.63, "Si": 3.26}}, "run_times": ["r²SCAN+rVV10 relaxation, perturbation theory with a field and Allen–Feldman sums in our DFT code (97 atoms): 396 s on 16 vCPUs (AMD EPYC)."]}